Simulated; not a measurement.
{"property": "XPS core-level shifts at a defect", "host": "hafnon, HfSiO₄", "formula": "HfSiO4", "space_group": "I4_1/amd", "defect": "P on a site of Si next to Si on a site of Hf", "symbol": "P_Si–Si_Hf(+1)", "charge": 1, "series": ["Core-level shifts of P in hafnon, HfSiO₄", "Core-level shifts of the host's atoms around a guest on a site of Si next to Si on a site of Hf in hafnon, HfSiO₄"], "method": "Every value is calculated by DFT, and not measured, in the plane-wave PAW program VASP 6.6.1. The cell has 180 sites, on a lattice from r²SCAN in our DFT code, with one mean-value k-point, a cutoff of 410 eV and the PAW files Hf_sv_GW, O, P_GW and Si_GW. The start is the lowest state of this charge in an earlier search of many sites, shapes and spins, in r²SCAN and HSE06. Its relaxation is in the meta-GGA r²SCAN, as a closed shell. That state's bonds, charges and core levels are used to choose at most three atoms, within 5.5 Å of the defect. On that structure, r²SCAN, the screened hybrid HSE06 and the GGA PBEsol give each one's binding energy as the difference of two total energies (ΔSCF), without and with a whole core hole. Its electron leaves the cell, the valence electrons relax, and the atoms and the other core electrons are held. The hole has no spin, and there is no spin–orbit coupling. Such an energy holds a constant of the PAW file, so only its shift is given, from a reference in the same supercell. Our own code aligns each cell with the perfect one by its far atoms' core levels, and takes out the potential of a charged defect's images, as Kumagai and Oba's point charges (Phys. Rev. B 89, 195205) in the crystal's calculated static permittivity. Bader charges are from critic2, with the smooth valence density summed in the whole density's basins, so they can differ from all-electron ones. The warm-ups start from neutral atoms' density, which in a charged cell draws a harmless warning from VASP's mixer (BRMIX).", "definitions": "A positive shift is to a higher binding energy. It's that between two peaks of one sample, with one Fermi level, in the limit of few defects. A defect that moves the Fermi level also moves all the peaks together, which isn't counted. A charged defect's own potential is counted, with no screening by free carriers or by a nearby defect of the other sign. The initial-state part is from the Kohn–Sham core level in the ground state, and the screening part is the rest, which is negative where the electrons screen the hole better than at the reference. The final state is the one that an SCF with a closed shell reached, and there are no satellites, widths or intensities. Few atoms lie beside a dilute defect, so a shift doesn't show that its peak could be seen. A small v is a vacancy.", "lab_check": "This method missed its lab check, whose mark was a mean miss of 25%. On 36 shifts of a host's atom with one or two known bonds changed, r²SCAN's mean miss was 0.63 eV, or 56% of the measured shifts' mean size (59% in HSE06 and 52% in PBEsol). Of the 34 that were measured at 0.3 eV or more, it gave 33 the right sign and 1 almost no shift, but it gave the smaller shift of Si–H in silicon the wrong sign. All are lines of O, C, Si, Ge or As, so no metal's line was checked, and none was measured at a lone defect in a bulk crystal. They are of the same bond at a surface, at an interface or in a film, where its strain, screening and charge differ. Our shift was too large in 13 of the 14 where our defect was charged (mostly O–H), and too small in 15 of the 22 where it was neutral. On 6 shifts between two forms of a guest, mostly in heavily doped or implanted samples, r²SCAN's mean miss was 2.55 eV (89%), with every sign right. Most of that miss is from two shifts in SiO₂ between forms of opposite charge, which it made about 2.5 times too large.", "known_error": "In our tests in r²SCAN, a cell about twice as large moved 35 shifts at 16 charged defects by a mean 0.02 eV (1.5% of their mean size) and at most 0.08, and 12 shifts at 6 neutral ones by a mean 0.04 eV (6%) and at most 0.15, at a deep defect in silicon. A cutoff of 600 eV with harder PAW files for the light elements moved 20 shifts by a mean 0.01 eV (0.7%). Like atoms' core levels in the perfect cells differ by up to 0.04 eV, and mostly by under 0.01, so a shift of under 0.1 eV means little. Searching 61 defects again, with three times the random moves, found a lower state at 7 of their 183 stable charges (4%).", "notes": ["In our tests on a few gas molecules, the frozen core of this PAW file for P made P 2p shifts about 8% larger than all-electron ΔSCF's in PySCF.", "In our tests on a few gas molecules, the frozen core of this PAW file for Si made Si 2p shifts about 10% larger than all-electron ΔSCF's in PySCF with bonds to F or Cl, and about 20% with bonds to O."], "lines": [{"line": "P 2p", "atom": "P2", "which": "the defect's own P", "neighbours_in_r²SCAN": "4 O at 1.51 to 1.56 Å", "Bader_charge_in_r²SCAN_e": 3.77, "against": "the line of P_Si(+1) in the same crystal", "shift_eV": {"r²SCAN": -0.59, "HSE06": -0.61, "PBEsol": -0.57}, "agreement_between_methods": "The three methods agree on the sign. They span 0.04 eV, or 7% of their mean size.", "parts_in_r²SCAN_eV": {"initial_state": -0.61, "screening": 0.02}, "alignment_and_images_included_in_r²SCAN_eV": -0.07, "reference_sites_in_r²SCAN": [{"neighbours": "4 O at 1.54 Å", "Bader_charge_e": 3.75}]}, {"line": "Si 2p", "atom": "Si1", "which": "part of the defect itself, on no site of Si's own or sharing one", "neighbours_in_r²SCAN": "5 O at 1.75 to 1.88 Å and 1 Si at 2.56 Å", "Bader_charge_in_r²SCAN_e": 3.19, "against": "the line of Si in the perfect crystal", "shift_eV": {"r²SCAN": 2.68, "HSE06": 2.79, "PBEsol": 2.51}, "agreement_between_methods": "The three methods agree on the sign. They span 0.28 eV, or 11% of their mean size.", "parts_in_r²SCAN_eV": {"initial_state": 3.04, "screening": -0.36}, "alignment_and_images_included_in_r²SCAN_eV": 0.2, "reference_sites_in_r²SCAN": [{"neighbours": "4 O at 1.62 Å", "Bader_charge_e": 3.19}]}, {"line": "O 1s", "atom": "O3", "which": "the O whose bonds the defect changes most, or one of several such, which is on or near a site of its own, 1.5 Å from the nearest part of the defect", "neighbours_in_r²SCAN": "1 P at 1.51 Å and 1 Hf at 2.10 Å", "Bader_charge_in_r²SCAN_e": -1.48, "against": "the line of O in the perfect crystal", "shift_eV": {"r²SCAN": 0.67, "HSE06": 0.64, "PBEsol": 0.61}, "agreement_between_methods": "The three methods agree on the sign. They span 0.06 eV, or 9% of their mean size.", "parts_in_r²SCAN_eV": {"initial_state": 0.43, "screening": 0.24}, "alignment_and_images_included_in_r²SCAN_eV": 0.2, "reference_sites_in_r²SCAN": [{"neighbours": "1 Si at 1.62 Å and 2 Hf at 2.12 to 2.26 Å", "Bader_charge_e": -1.48}]}], "structure_in_r²SCAN": {"shape": "One Si lies 0.60 Å from an 8-fold site of Hf, with 5 O at 1.75 to 1.88 Å and 1 Si at 2.56 Å. One P lies on a 4-fold site of Si, with 4 O at 1.51 to 1.56 Å. Those two atoms are 3.60 Å apart.", "largest_force_eV_per_Å": 0.03, "triplet_above_the_closed_shell_at_this_structure_and_k_point_eV": 5.41, "nearest_and_most_shifted_atoms": {"columns": "atom, x, y and z (Å from the defect's middle), Bader charge (e), and initial-state shift (eV; Hf 4f, O 1s, P 2p and Si 2p) from its own site in the perfect crystal, or for one of the defect's own atoms from its reference", "rows": ["Si1 0.000 0.128 1.797 +3.19 +3.04", "P2 0.000 -0.127 -1.796 +3.77 -0.61", "O3 1.239 -0.116 -0.932 -1.48 +0.43", "O4 -1.238 -0.119 -0.931 -1.48 +0.43", "O5 0.001 -1.300 -2.825 -1.48 +0.92", "O6 -0.001 1.047 -2.830 -1.47 +0.91", "O7 -0.002 1.122 3.243 -1.57 +1.21", "O8 1.768 -0.048 1.680 -1.58 +0.96", "O9 -1.769 -0.048 1.679 -1.58 +0.96", "O10 -0.001 1.702 0.898 -1.57 +0.95", "O11 0.000 -1.200 3.128 -1.55 +0.87", "O12 0.002 -2.104 0.877 -1.48 -0.30", "Si13 -0.001 -0.111 4.346 +3.18 +0.66", "Hf14 0.001 -0.117 -4.773 +2.74 +0.28", "Si15 3.094 -0.099 2.715 +3.18 +0.59", "Si16 -3.095 -0.102 2.712 +3.18 +0.59"]}, "references": {"P_Si(+1)": "One P lies on a 4-fold site of Si, with 4 O at 1.54 Å."}, "primitive_cell_Å": ["3.2906 3.2906 2.9854", "-3.2906 -3.2906 2.9854", "3.2906 -3.2906 -2.9854"], "supercell_matrix": [[3, 1, 1], [-1, 0, 2], [-2, -3, -2]], "nearest_image_Å": 13.7}, "run_times": ["r²SCAN relaxation in VASP, with core levels and a triplet's single point, 2 runs (180 atoms): 1,630 to 2,557 s each on 16 vCPUs (AMD EPYC).", "r²SCAN relaxation of the perfect cell in VASP, with core levels (180 atoms): 632 s on 16 vCPUs (AMD EPYC).", "r²SCAN single point in VASP, and its Bader charges in critic2, 3 runs (180 atoms): 310 to 686 s each on 16 vCPUs (AMD EPYC, Intel Xeon).", "r²SCAN single points without a core hole and with each, in VASP, from a semilocal warm-up, 4 runs (180 atoms): 942 to 1,181 s each on 16 vCPUs (AMD EPYC, Intel Xeon).", "HSE06 single point without a core hole, in VASP, from a semilocal warm-up, 3 runs (180 atoms): 2,323 to 2,858 s each on 16 vCPUs (AMD EPYC).", "HSE06 single point with a core hole, in VASP, from a semilocal warm-up, 6 runs (180 atoms): 2,060 to 2,689 s each on 16 vCPUs (AMD EPYC).", "PBEsol single points without a core hole and with each, in VASP, from a semilocal warm-up, 4 runs (180 atoms): 428 to 1,221 s each on 16 vCPUs (AMD EPYC).", "PBEsol single point without a core hole, in VASP, from a semilocal warm-up (180 atoms): 259 s on 16 vCPUs (AMD EPYC)."]}